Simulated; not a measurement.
{"formula": "Ba2IrAuZn6", "space_group": "Fm-3m", "property": "Mössbauer parameters", "of": {"nucleus": "197Au"}, "method": {"name": "r²SCAN", "program": "dft", "known_error": "In our tests on ten salts, and no alloy, its splittings missed the measured ones by 0.4 mm/s on average, and by as much where they were small."}, "notes": ["The parameters are for atoms at rest. They are calculated with harder PAW data than usual. Velocities are for the γ ray of 77.3 keV.", "The line was fitted to shifts from −1.47 to +2.45 mm/s, so one outside that range may be further off.", "The values leave out spin–orbit coupling."], "values": {"sites": {"Au": {"isomer_shift_mm_per_s": null, "quadrupole_splitting_mm_per_s": 0}}}, "structure": {"cell": {"a": 9.814}, "sites": [["Ba", "8c", 0.25, 0.25, 0.25], ["Ir", "4a", 0, 0, 0], ["Au", "4b", 0.5, 0.5, 0.5], ["Zn", "24e", 0.2459, 0, 0]], "relaxed_in": "r²SCAN", "starting_structure": "a calculated one from the Alexandria database"}, "ground_state": {"method": "r²SCAN", "program": "dft", "energy_above_hull_meV_per_atom": 57, "magnetic_order": "none"}, "notes_on_the_results": {"notes": ["At Au the isomer shift comes out as +3.99 mm/s.", "By Löwdin's projections, Au's d orbitals hold 9.71 electrons. These counts move charge from anions to cations, so they compare only between sites with like neighbours, and to about 0.03 electron.", "The isomer shift is against a source in Pt, from the density at the nucleus by a straight line that is fitted to the measured shifts of 12 sites. It misses those by nearly a fifth of their range, so the shift isn't given as a value."]}, "run_times": {"this_property": ["r²SCAN single point with electric field gradients (10 atoms, 12×12×12 k-mesh, 800 eV cutoff): 29 s on 16 vCPUs (AMD EPYC).", "r²SCAN single point with electric field gradients (10 atoms, 9×9×9 k-mesh, 800 eV cutoff): 51 s on 4 vCPUs (Intel Xeon).", "r²SCAN single point (10 atoms, 7×7×7 k-mesh): 10 s on 4 vCPUs (AMD EPYC).", "Together these used 12 vCPU-minutes."]}}